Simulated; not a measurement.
{"formula": "C34H32CoN6O6", "space_group": "P-1", "property": "band gap and magnetic moments under pressure", "method": {"name": "r²SCAN+rVV10, from cells of slightly less and more volume with the shape and atoms relaxed, at 0 K", "program": "dft", "known_error": "In our tests of r²SCAN on nine mostly stiff crystals without moments, the gap's dE/d ln V was on average 1.0 eV from the measured one and its dE/dP 7 meV per GPa, though a soft crystal's error per GPa can be many times that, and those tests say nothing of a magnet's slopes."}, "notes": ["Its molecules, chains or layers are only weakly bound to one another, so the modulus, and any slope per GPa, is rough.", "The remaining notes are on the crystal's structure and ground state.", "Without a U, the gap in r²SCAN+rVV10 of a compound with moments on an open d shell can be several times too narrow.", "r²SCAN+rVV10 can choose the wrong magnetic order, or give one to a crystal that really has none."], "caution": "The crystal's structure or ground state is in some doubt; see the notes after the results.", "values": {"gap_slope_with_pressure_meV_per_GPa": -72.3, "gap_slope_with_log_volume_eV": 1.1, "least_direct_gap_slope_with_log_volume_eV": 1.11, "log_moment_slope_with_log_volume": null, "hydrostatic_bulk_modulus_GPa": 15.3}, "structure": {"cell": {"a": 5.93, "b": 9.436, "c": 13.469, "alpha": 91.15, "beta": 92.69, "gamma": 103.67}, "sites": [["N", "2i", 0.0199, 0.2158, 0.9553], ["N", "2i", 0.0934, 0.5236, 0.4788], ["N", "2i", 0.3294, 0.1371, 0.7475], ["H", "2i", 0.0528, 0.5921, 0.8403], ["H", "2i", 0.0256, 0.2065, 0.7462], ["H", "2i", 0.004, 0.2364, 0.5628], ["H", "2i", 0.0818, 0.87, 0.7456], ["H", "2i", 0.1963, 0.7215, 0.61], ["H", "2i", 0.3285, 0.5955, 0.1573], ["H", "2i", 0.3324, 0.8331, 0.0793], ["H", "2i", 0.3032, 0.0608, 0.8648], ["H", "2i", 0.373, 0.2826, 0.985], ["H", "2i", 0.3595, 0.9053, 0.4481], ["H", "2i", 0.3684, 0.9261, 0.9157], ["H", "2i", 0.3147, 0.1751, 0.4622], ["H", "2i", 0.3665, 0.9299, 0.2642], ["H", "2i", 0.4059, 0.53, 0.913], ["H", "2i", 0.484, 0.5636, 0.4008], ["H", "2i", 0.4004, 0.589, 0.7328], ["Co", "1a", 0, 0, 0], ["C", "2i", 0.022, 0.6943, 0.6364], ["C", "2i", 0.0421, 0.223, 0.2889], ["C", "2i", 0.0416, 0.486, 0.8718], ["C", "2i", 0.1392, 0.4295, 0.404], ["C", "2i", 0.1685, 0.6169, 0.1261], ["C", "2i", 0.1723, 0.7497, 0.0831], ["C", "2i", 0.1578, 0.1824, 0.7], ["C", "2i", 0.1451, 0.1973, 0.5977], ["C", "2i", 0.2225, 0.3155, 0.9532], ["C", "2i", 0.2402, 0.4513, 0.9127], ["C", "2i", 0.2666, 0.2603, 0.2536], ["C", "2i", 0.3326, 0.1719, 0.1699], ["C", "2i", 0.3629, 0.4676, 0.3686], ["C", "2i", 0.3191, 0.1644, 0.5423], ["C", "2i", 0.4265, 0.3828, 0.2947], ["C", "2i", 0.5, 0.8802, 0.4082], ["C", "2i", 0.5025, 0.8932, 0.3058], ["O", "2i", 0.1765, 0.063, 0.1365], ["O", "2i", 0.3055, 0.0126, 0.9295], ["O", "2i", 0.4652, 0.789, 0.8595]], "relaxed_in": "r²SCAN+rVV10", "starting_structure": "a measured one from the Crystallography Open Database"}, "ground_state": {"method": "r²SCAN+rVV10", "program": "dft", "energy_above_hull_meV_per_atom": 203, "band_gap_eV": 0.55, "magnetic_order": "ferromagnetic", "kind_of_order_is_decided_in_this_method": false}, "notes_on_the_results": {"notes": ["With 2% less and more volume (steps of 0.02 in ln V), and the shape and atoms relaxed, in the same magnetic order, the pressure changes by +0.33 and −0.28 GPa, which is a bulk modulus of 15.3 GPa. Each 1% of volume changes a by 0.29%, b by 0.35% and c by 0.28%, and the angles too.", "The r²SCAN+rVV10 gap changes by −22 meV when squeezed and by +22 meV when stretched, so dE/d ln V is 1.10 eV and dE/dP is −72.3 meV per GPa.", "The least direct gap changes by −22 meV when squeezed and by +23 meV when stretched, so its dE/d ln V is 1.11 eV and its dE/dP is −72.9 meV per GPa.", "The moments are too weak for a slope, at 0.041 μB per atom. From the squeezed cell to the stretched one, the integral of the spin density's size is 0.041, 0.041 and 0.041 μB per atom.", "The remaining notes are on the crystal's structure and ground state.", "Its volume ends 8% smaller than in the measured structure from which it began. The calculation leaves out thermal and zero-point expansion.", "The magnetic order is undecided, since the lowest states are too close to rank with confidence."]}, "run_times": {"this_property": ["r²SCAN+rVV10 relaxation in a fixed cell, 11 runs (79 atoms, 64 k-points, spin-polarised): from 2.5 min (3 steps) to 9.5 min (9 steps) on 16 vCPUs (AMD EPYC), summing to 56 min.", "r²SCAN+rVV10 single point with band energies, 3 runs (79 atoms, 64 k-points, bands at 40 k-points, spin-polarised): 89 s to 1.7 min each on 16 vCPUs (AMD EPYC), summing to 4.7 min.", "Together these used 16 vCPU-hours."]}}